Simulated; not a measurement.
{"formula": "Sr2FeIrO6", "space_group": "C2/m", "property": "electric field gradients and quadrupole couplings", "method": {"name": "r²SCAN+U (U = 2.5 eV on Fe)", "program": "dft", "known_error": "These runs use the DFT code's usual PAW data, as the ground state did."}, "notes": ["The gradients are for atoms at rest. Vzz is the tensor's principal value of largest size. A coupling is the size of eQVzz/h, for the isotope's tabulated quadrupole moment Q (Stone, IAEA, INDC(NDS)-0833, 2021). A site's number counts its element's sites in the structure's order.", "Spin–orbit coupling is left out, which can move the gradients at and beside Ir. In our tests it moved some heavy elements' by next to nothing, and Bi's in Bi₂Se₃ by over half.", "The gradients are those of the magnetic state, whose order, uneven filling of the orbitals or slight distortion can give a site a gradient or an asymmetry that the structure's symmetry forbids. Where it makes a site's atoms differ, the largest is given. An NQR line leaves out the hyperfine field of that order, which would split it.", "The gradient at Ir depends on how its open d shell is filled, which spin–orbit coupling, left out here, can change. In our tests on four salts of Fe with nearly degenerate d orbitals, the splittings were mostly 1.6 to 3 times too large.", "The remaining notes are on the crystal's structure and ground state.", "The magnetic orders were compared without spin–orbit coupling, which is strong on Ir, and can change which is lowest.", "r²SCAN+U can choose the wrong magnetic order, or give one to a crystal that really has none."], "caution": "Some of these results are doubtful; see the notes after them.", "values": {"sites": {"Sr": {"Vzz_1e21_V_per_m2": -1.79, "asymmetry": 0.54, "isotope": "87Sr", "quadrupole_coupling_size_MHz": 13.2, "highest_NQR_line_MHz": 2.15}, "Fe": {"Vzz_1e21_V_per_m2": -0.36, "asymmetry": 0.6}, "Ir": {"Vzz_1e21_V_per_m2": 0.54, "asymmetry": 0.12, "Vzz_axis": "along b", "isotope": "191Ir", "quadrupole_coupling_size_MHz": 10.6, "highest_NQR_line_MHz": 5.3}, "O1": {"Vzz_1e21_V_per_m2": 9.16, "asymmetry": 0.07, "isotope": "17O", "quadrupole_coupling_size_MHz": 5.67, "highest_NQR_line_MHz": 1.7}, "O2": {"Vzz_1e21_V_per_m2": 9.18, "asymmetry": 0.01, "isotope": "17O", "quadrupole_coupling_size_MHz": 5.68, "highest_NQR_line_MHz": 1.71}}}, "structure": {"cell": {"a": 9.629, "b": 5.552, "c": 5.596, "beta": 125.49}, "sites": [["Sr", "4i", 0.2499, 0, 0.7483], ["Fe", "2a", 0, 0, 0], ["Ir", "2d", 0, 0.5, 0.5], ["O", "4i", 0.2526, 0, 0.2074], ["O", "8j", 0.0235, 0.2525, 0.2766]], "relaxed_in": "r²SCAN+U (U = 2.5 eV on Fe)", "starting_structure": "a calculated one from the Materials Project"}, "ground_state": {"method": "r²SCAN+U", "program": "dft", "energy_above_hull_meV_per_atom": 0, "magnetic_order": "ferromagnetic"}, "notes_on_the_results": {"notes": ["At Ir, a coarser mesh of k-points changes the gradient by 12%.", "By Löwdin's projections in the DFT code, Ir's d orbitals hold 6.75 electrons, and dxy + dx²−y² − (dxz + dyz)/2 − dz² is −0.01, with z along the axis of Vzz. These counts move charge from anions to cations, so they compare only between sites with like neighbours, and to about 0.03 electron. A positive imbalance makes Vzz more positive, but uneven p orbitals, which aren't counted, often outweigh it.", "The gradient at Ir is less sure than the known error says.", "At Sr, Fe, O1 and O2, a coarser mesh of k-points may change the gradient by up to a quarter, or by 0.04 × 10²¹ V/m² where it is small.", "The remaining notes are on the crystal's structure and ground state.", "The crystal's relaxation began in space group P-1 with 10 atoms in the primitive cell, and ended within 0.03 Å of the higher symmetry of space group C2/m.", "The electrons with a U may settle in several states, and this is the lowest that a search found in this cell.", "The crystal comes out as a metal with its U, which suits insulators: a U favours moments, and an order of charges or orbitals that would open a gap can be missed."]}, "run_times": {"this_property": ["r²SCAN+U single point with electric field gradients (10 atoms, 15×15×15 k-mesh, spin-polarised): 5.2 min on 16 vCPUs (Intel Xeon).", "r²SCAN+U single point with electric field gradients on a coarser k-mesh as a check (10 atoms, 12×12×12 k-mesh, spin-polarised): 1.7 min on 16 vCPUs (Intel Xeon).", "r²SCAN+U single point (10 atoms, 1,080 k-points, spin-polarised): 77 s on 16 vCPUs (AMD EPYC).", "Together these used 2.2 vCPU-hours."]}}